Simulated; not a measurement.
{"formula": "Na3NiO3", "space_group": "P-1", "property": "magnetic ground state among collinear orders", "method": {"name": "r²SCAN+U (U = 2.4 eV on Ni)", "program": "dft", "known_error": "On oxides and halides with a U in our tests, it told rightly whether a magnet has a net moment or is an antiferromagnet in 158 of 184, missed measured ordered moments by 0.3 μB on average, and gave an order to 10 of 11 that really have none. Its competing phases and elements may have used any of our builds. Put on one zero, their energies agreed within 0.13 meV per atom in nine of ten, but about one magnetic run in fifty ended in another state."}, "notes": ["The moments are spins alone, and a site's is that within a sphere whose radius is about 0.4 of its atom's shortest bond.", "A label such as O1 counts that element's sites, in the structure's order.", "In our tests on oxides, the gap in r²SCAN with a U missed measured ones by 0.5 eV on average, and was about as often too wide as too narrow."], "caution": "Some of these results are doubtful; see the notes after them.", "structure": {"cell": {"a": 5.712, "b": 5.816, "c": 6.288, "alpha": 64.71, "beta": 89.17, "gamma": 85.99}, "sites": [["Na", "2i", 0.0587, 0.2697, 0.4429], ["Na", "2i", 0.1397, 0.2638, 0.9836], ["Na", "2i", 0.4364, 0.7599, 0.7448], ["Ni", "2i", 0.3719, 0.6858, 0.3131], ["O", "2i", 0.2423, 0.5948, 0.102], ["O", "2i", 0.2556, 0.9668, 0.3465], ["O", "2i", 0.3067, 0.4189, 0.629]], "relaxed_in": "r²SCAN+U (U = 2.4 eV on Ni)", "starting_structure": "a calculated one from the Materials Project"}, "values": {"magnetic_order": "antiferromagnetic", "kind_of_order_is_decided_in_this_method": true, "net_moment_μB_per_formula_unit": 0.0, "site_moments_μB": {"Ni": [1.84, -1.84], "O1": [0.28, -0.28], "O2": [0.26, -0.26], "O3": [0.33, -0.33]}, "list_of_orders": [{"order": "the ground state's order (spins opposed in none of the Ni–Ni pairs at 2.77 Å, all at 4.39 Å, none at 4.99 Å, all at 5.38 Å and none at 5.41 Å)", "energy_meV_per_magnetic_atom": -2.4}, {"order": "spins opposed in none of the Ni–Ni pairs at 2.77 Å, none at 4.39 Å, none at 4.99 Å, all at 5.38 Å and all at 5.41 Å", "energy_meV_per_magnetic_atom": -2.4}, {"order": "spins opposed in none of the Ni–Ni pairs at 2.77 Å, none at 4.39 Å, all at 4.99 Å, all at 5.38 Å and all at 5.41 Å", "energy_meV_per_magnetic_atom": -1.6}, {"order": "spins opposed in none of the Ni–Ni pairs at 2.77 Å, all at 4.39 Å, none at 4.99 Å, none at 5.38 Å and all at 5.41 Å", "energy_meV_per_magnetic_atom": -0.8}, {"order": "parallel spins", "energy_meV_per_magnetic_atom": 0}, {"order": "spins opposed in all of the Ni–Ni pairs at 2.77 Å, all at 4.39 Å, all at 4.99 Å, none at 5.38 Å and none at 5.41 Å", "energy_meV_per_magnetic_atom": 12.1}]}, "ground_state": {"method": "r²SCAN+U", "program": "dft", "energy_above_hull_meV_per_atom": 19}, "notes_on_the_results": {"notes": ["By their coarse meshes of k-points, the list's energies can be several meV off.", "Spins are parallel out to 2.77 Å, and opposed in all of the Ni–Ni pairs at 4.39 Å and in none at 4.99 Å. The spins form (001) layers 2.1 to 3.6 Å apart, two up and two down.", "This is the lowest state found from 17 collinear starts. The list's distances and energies, per Ni, are from rougher runs with fewer k-points, on the structure relaxed from parallel spins. With the full k-points, and relaxed only where that promised a gain, this state lies 2.4 meV per Ni below parallel spins. Relaxing this order promised next to no gain, so its structure is the one to which the parallel start relaxed. The list leaves out further states, from −0.7 up.", "The electrons with a U may settle in several states, and this is the lowest that a search found in this cell."]}}